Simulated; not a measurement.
{"formula": "CsNpS3", "space_group": "Pm-3m", "property": "magnetic ground state among collinear orders", "method": {"name": "r²SCAN+rVV10", "program": "dft", "known_error": "On compounds of Ce, Yb and the actinides in our tests, it told rightly whether a magnet has a net moment or is an antiferromagnet in 29 of 41, and gave moments to 30 of 43 that have no magnetic order."}, "notes": ["The moments are spins alone, and a site's is that within a sphere whose radius is about 0.4 of its atom's shortest bond.", "The values with spin–orbit coupling rest on a further run, with no atom moved and the spins started along c. All the others leave it out. A small change in an actinide's spin doesn't show that the coupling matters little.", "The polarisation is averaged over about 0.1 eV.", "A partly filled 5f shell has several states in r²SCAN, and a calculation can end in one that is up to 0.1 eV per atom above the lowest, with another gap and another ranking of the magnetic orders.", "The moments on neptunium are the spins alone, without the orbital moment, which opposes the spin and is usually as large or larger. The real moments on neptunium, and their order, may be quite different, or they may vanish.", "The fillings of the 5f orbitals in these states weren't compared, so some of the difference between them may not be a coupling of the spins.", "r²SCAN+rVV10 can give a metal moments that are too large, or that the real one lacks, and can choose the wrong order."], "caution": "Some of these results are doubtful; see the notes after them.", "values": {"magnetic_order": "ferromagnetic", "kind_of_order_is_decided_in_this_method": true, "net_moment_μB_per_formula_unit": 2.0, "magnetisation_T": 0.16, "site_moments_μB": {"Np": 2.39, "S": -0.17}, "spin_polarisation_at_fermi_level_percent": 100, "whole_band_gap_of_the_insulating_spin_eV": 1.43, "with_spin_orbit": {"sizes_of_spin_moments_μB": {"Np": 2.17, "S": 0.15}, "net_spin_moment_μB_per_formula_unit": 1.86}, "without_it_on_the_same_k_points": {"sizes_of_spin_moments_μB": {"Np": 2.39, "S": 0.17}, "net_spin_moment_μB_per_formula_unit": 2.0}, "list_of_orders": [{"order": "parallel spins", "energy_meV_per_magnetic_atom": 0}, {"order": "spins opposed in 1/3 of the Np–Np pairs at 5.21 Å", "energy_meV_per_magnetic_atom": 115}, {"order": "spins opposed in 2/3 of the Np–Np pairs at 5.21 Å", "energy_meV_per_magnetic_atom": 138}, {"order": "spins opposed in all of the Np–Np pairs at 5.21 Å", "energy_meV_per_magnetic_atom": 360}]}, "structure": {"cell": {"a": 5.21}, "sites": [["Cs", "1a", 0, 0, 0], ["Np", "1b", 0.5, 0.5, 0.5], ["S", "3c", 0, 0.5, 0.5]], "relaxed_in": "r²SCAN+rVV10", "starting_structure": "a calculated one from the Alexandria database"}, "ground_state": {"method": "r²SCAN+rVV10", "program": "dft", "energy_above_hull_meV_per_atom": 76}, "notes_on_the_results": {"notes": ["By their coarse meshes of k-points, the list's energies can be several meV off.", "The pairs that S bridges at over 140° are Np–S–Np at 5.21 Å (180°).", "This is the lowest state found from 14 collinear starts. The list's distances and energies, per Np, are from rougher runs with fewer k-points, on one structure close to the final one. With the full k-points, and relaxed only where that promised a gain, the best other state lies 21 meV per Np higher.", "Parallel spins gain 8.8 meV per Np on leaving the crystal's symmetry, under which the electrons share a degenerate level's orbitals equally. That comes from filling some of those orbitals rather than others, together with the distortion, and mostly from the filling if the atoms hardly move.", "Spin–orbit coupling, which the search of orders leaves out, splits an f shell's levels by itself, so the real crystal may gain nothing by distorting.", "It is a half-metal, with its gap in the minority spin. r²SCAN puts the filled 5f levels of neptunium too high and the empty ones too low, which can close a gap, and then makes its magnetic order and spin polarisation unreliable.", "Spin–orbit coupling takes the ground state's density of states at the Fermi level from 0.49 to 0.37 per eV per atom."]}}